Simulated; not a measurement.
{"formula": "Ca3PtGa3Sn2", "space_group": "P-62m", "property": "electric field gradients and quadrupole couplings", "method": {"name": "r²SCAN", "program": "dft", "known_error": "These runs use's own PAW data, which differ from the ground state's."}, "notes": ["The gradients are for atoms at rest. Vzz is the tensor's principal value of largest size. A coupling is the size of eQVzz/h, for the isotope's tabulated quadrupole moment Q (Stone, IAEA, INDC(NDS)-0833, 2021).", "Spin–orbit coupling is left out, which can move the gradients at and beside Pt and Sn. In our tests it moved some heavy elements' by next to nothing, and Bi's in Bi₂Se₃ by over half.", "We haven't compared a gradient at Pt with measurement, so the known error doesn't cover it."], "caution": "Some of these results are doubtful; see the notes after them.", "values": {"sites": {"Ca": {"Vzz_1e21_V_per_m2": -0.84, "asymmetry": 0.84, "isotope": "43Ca", "quadrupole_coupling_size_MHz": 0.829, "highest_NQR_line_MHz": 0.164}, "Pt": {"Vzz_1e21_V_per_m2": -1.99, "asymmetry": 0.0, "Vzz_axis": "along c"}, "Ga": {"Vzz_1e21_V_per_m2": -6.11, "asymmetry": 0.12, "isotope": "69Ga", "quadrupole_coupling_size_MHz": 25.3, "highest_NQR_line_MHz": 12.7}, "Sn": {"Vzz_1e21_V_per_m2": -27.3, "asymmetry": 0.0}}}, "structure": {"cell": {"a": 7.246, "c": 4.451}, "sites": [["Ca", "3f", 0.4053, 0, 0], ["Pt", "1a", 0, 0, 0], ["Ga", "3g", 0.7777, 0, 0.5], ["Sn", "2d", "1/3", "2/3", 0.5]], "relaxed_in": "r²SCAN", "starting_structure": "a calculated one from the Alexandria database"}, "ground_state": {"method": "r²SCAN", "program": "dft", "energy_above_hull_meV_per_atom": 61, "magnetic_order": "none"}, "notes_on_the_results": {"notes": ["By Löwdin's projections in the DFT code, Pt's d orbitals hold 8.99 electrons, and dxy + dx²−y² − (dxz + dyz)/2 − dz² is +0.18, with z along the axis of Vzz. These counts move charge from anions to cations, so they compare only between sites with like neighbours, and to about 0.03 electron. A positive imbalance makes Vzz more positive, but uneven p orbitals, which aren't counted, often outweigh it.", "The gradient at Pt is what is left of large parts that cancel.", "At Ca, Ga and Sn, a coarser mesh of k-points may change the gradient by up to a quarter, or by 0.04 × 10²¹ V/m² where it is small.", "Where the asymmetry is near 1, Vzz's sign and axis say little."]}, "run_times": {"this_property": ["r²SCAN single point with electric field gradients (9 atoms, 2,592 k-points): 61 s on 4 vCPUs (Intel Xeon).", "r²SCAN single point with electric field gradients on a coarser k-mesh as a check (9 atoms, 1,134 k-points): 66 s on 4 vCPUs (Intel Xeon).", "r²SCAN single point (9 atoms, 539 k-points): 27 s on 4 vCPUs (AMD EPYC).", "Together these used 10 vCPU-minutes."]}}